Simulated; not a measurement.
{"series": "Reduction of V(V) with 4 × fluoride, at a net charge of q, to V(IV), with a proton for each electron", "what_changes": "the net charge q, by protons", "about": "These values are gathered from the members' own records, and the series may have further members that aren't given here. A pair of members is compared in the methods that have both. The methods disagree on it if two put it in opposite orders, each by more than any stated margin, and it's otherwise too close to tell if one is within that margin. Signs are counted likewise. A percentage is null where the mean size is within the margin. Agreement between methods doesn't show that they're right.", "quantities": [{"quantity": "standard potential against the hydrogen electrode, in V, with no outer waters", "methods_and_checks": ["Single points in def2-TZVPD and SMD water, with any CCSD(T) in a local approximation (DLPNO) and near its basis limit, on B3LYP-D4's structures and vibrations of the lowest forms that a learned potential proposed, at 25 °C. Each species' form was chosen by ωB97M-V, allowing for outer waters, and so needn't be its lowest without them, or in another method. Against 76 potentials that were measured, or follow from measured constants, ωB97M-V's values with no outer waters were 0.47 V off on average (83% of their mean size), with a mean error of +0.43. The other methods' average misses were: PBE0-D3(BJ) 0.36, r²SCAN-D4 0.27, LC-ωPBE-D3(BJ) 0.44, CCSD(T) 0.29 (on 12). Between like-charged cases that differ only in the ion or the ligand, the 104 changes were off by 29% of their measured mean size, and 99% of the 83 of 0.2 V or more had the right sign. Within one oxidation state, the 46 changes were off by 18% of their measured mean size, and 100% of the 35 of 0.2 V or more had the right sign. The check of ωB97M-V, whose marks were 0.3 V, 50% and 85%, was missed."], "members": [{"member": "q = 0", "note": "[VOF₃(HF)(H₂O)] + H⁺ + e⁻ ⇌ [VF₄(H₂O)₂].", "ωB97M-V": 1.4, "PBE0-D3(BJ)": 1.27, "r²SCAN-D4": 0.76, "LC-ωPBE-D3(BJ)": 1.36}, {"member": "q = −1", "note": "[VOF₄(H₂O)]⁻ + H⁺ + e⁻ ⇌ [VF₄(OH)(H₂O)]⁻.", "ωB97M-V": 0.77, "PBE0-D3(BJ)": 0.65, "r²SCAN-D4": 0.08, "LC-ωPBE-D3(BJ)": 0.72}, {"member": "q = −2", "note": "[VOF₄(OH)]²⁻ + H⁺ + e⁻ ⇌ [VOF₄]²⁻ + H₂O.", "ωB97M-V": 1.56, "PBE0-D3(BJ)": 1.41, "r²SCAN-D4": 0.68, "LC-ωPBE-D3(BJ)": 1.61}], "agreement": {"margin": 0.05, "all methods": {"on_each_member's_sign": {"agree": 3, "disagree": 0}, "on_each_pair's_order": {"agree": 2, "disagree": 1}}, "PBE0-D3(BJ) against ωB97M-V": {"on_each_member's_sign": {"agree": 3, "disagree": 0}, "on_each_pair's_order": {"agree": 3, "disagree": 0}, "mean_difference": -0.133, "mean_absolute_difference_as_percent_of_the_mean_size": 10.7, "mean_absolute_difference_in_changes_between_members_as_percent_of_their_mean_size": 3.8}, "r²SCAN-D4 against ωB97M-V": {"on_each_member's_sign": {"agree": 3, "disagree": 0}, "on_each_pair's_order": {"agree": 2, "disagree": 1}, "mean_difference": -0.737, "mean_absolute_difference_as_percent_of_the_mean_size": 59.2, "mean_absolute_difference_in_changes_between_members_as_percent_of_their_mean_size": 30.4}, "LC-ωPBE-D3(BJ) against ωB97M-V": {"on_each_member's_sign": {"agree": 3, "disagree": 0}, "on_each_pair's_order": {"agree": 3, "disagree": 0}, "mean_difference": -0.0133, "mean_absolute_difference_as_percent_of_the_mean_size": 3.8, "mean_absolute_difference_in_changes_between_members_as_percent_of_their_mean_size": 12.7}}}, {"quantity": "standard potential against the hydrogen electrode, in V, with 12 outer waters", "methods_and_checks": ["Single points in def2-TZVPD and SMD water, with any CCSD(T) in a local approximation (DLPNO) and near its basis limit, on B3LYP-D4's structures and vibrations of the lowest forms that a learned potential proposed, at 25 °C. Any CCSD(T) has ωB97M-V's outer waters. All methods share their arrangements, which scatter by about 6 kJ/mol a solute, so small differences between members may be chance. Against 76 potentials that were measured, or follow from measured constants, ωB97M-V's values with 12 outer waters were 0.20 V off on average (34% of their mean size), with a mean error of +0.12. The other methods' average misses were: PBE0-D3(BJ) 0.19, r²SCAN-D4 0.31, CCSD(T) 0.08 (on 12). Between like-charged cases that differ only in the ion or the ligand, the 104 changes were off by 35% of their measured mean size, and 96% of the 83 of 0.2 V or more had the right sign. Within one oxidation state, the 46 changes were off by 14% of their measured mean size, and 100% of the 35 of 0.2 V or more had the right sign. The check of ωB97M-V, whose marks were 0.3 V, 50% and 85%, was passed."], "members": [{"member": "q = −1", "note": "[VOF₄(H₂O)]⁻ + H⁺ + e⁻ ⇌ [VF₄(OH)(H₂O)]⁻.", "ωB97M-V": 0.9, "PBE0-D3(BJ)": 0.8, "r²SCAN-D4": 0.26}, {"member": "q = −2", "note": "[VOF₄(OH)]²⁻ + H⁺ + e⁻ ⇌ [VOF₄(H₂O)]²⁻.", "ωB97M-V": 1.63, "PBE0-D3(BJ)": 1.43, "r²SCAN-D4": 0.85}], "agreement": {"margin": 0.05, "all methods": {"on_each_member's_sign": {"agree": 2, "disagree": 0}, "on_each_pair's_order": {"agree": 1, "disagree": 0}}, "PBE0-D3(BJ) against ωB97M-V": {"on_each_member's_sign": {"agree": 2, "disagree": 0}, "on_each_pair's_order": {"agree": 1, "disagree": 0}, "mean_difference": -0.15, "mean_absolute_difference_as_percent_of_the_mean_size": 11.9, "mean_absolute_difference_in_changes_between_members_as_percent_of_their_mean_size": 13.7}, "r²SCAN-D4 against ωB97M-V": {"on_each_member's_sign": {"agree": 2, "disagree": 0}, "on_each_pair's_order": {"agree": 1, "disagree": 0}, "mean_difference": -0.71, "mean_absolute_difference_as_percent_of_the_mean_size": 56.1, "mean_absolute_difference_in_changes_between_members_as_percent_of_their_mean_size": 19.2}}}]}